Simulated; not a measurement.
{"formula": "Mn3Pd4Al", "space_group": "I4/mmm", "property": "optical response and colour of a metal", "method": {"name": "r²SCAN", "program": "dft", "known_error": "In our tests on 21 metals, its reflectance near 633 nm missed the measured one by 4 percentage points in the median, but by 19 to 28 in copper, TiN and AuAl₂, and in an earlier test by 38 in VN."}, "notes": ["The spectrum is that of independent particles, without local fields or spin–orbit coupling. The free electrons' damping isn't calculated, but taken as 0.1 eV. The transitions between bands are smeared by 0.1 eV, and their lifetimes, which would smooth peaks and dips, are left out.", "A reflectance is a flat surface's at normal incidence, and the colour is that of its mirror reflection in daylight. They and ε are means over polarisations. The film is free-standing and has that mean ε, and the sunlight is AM1.5G. The sphere is far smaller than the wavelength, and a value for a range is a mean over photon energy.", "These are the figures of the magnetic order that is given, and can change much with that order. The plasma energy and colour can be far off if the moments are false. Its magnetic order, with its orbitals, has less symmetry than the structure, and so adds to any difference between polarisations. Domains, or warmth, would average that part out.", "The lowest plasmon is taken as the first energy at which ε₁ rises through zero with an ε₂ under 2, or under 5 if that zero is sharp.", "The remaining notes are on the crystal's structure and ground state.", "r²SCAN can give a metal moments that are too large, or that the real one lacks, and can choose the wrong order.", "r²SCAN's large moments on Mn made several metals' volumes over 5% too large in our tests."], "caution": "The crystal's structure or ground state is in some doubt; see the notes after the results.", "structure": {"cell": {"a": 4.059, "c": 14.254}, "sites": [["Mn", "2a", 0, 0, 0], ["Mn", "4e", 0, 0, 0.2503], ["Pd", "8g", 0, 0.5, 0.1207], ["Al", "2b", 0, 0, 0.5]], "relaxed_in": "r²SCAN", "starting_structure": "a calculated one from the Alexandria database"}, "values": {"unscreened_plasma_energy_of_free_electrons_eV": 3.99, "polarisation_of_plasmon_and_onset": "none, as they are those of the mean ε", "lowest_plasmon_eV": null, "interband_onset_eV": null, "reflectance_percent": {"450 nm": 56, "550 nm": 55, "633 nm": 56, "650 nm": 57}, "permittivity_at_633_nm": {"ε1": -0.8, "ε2": 22}, "interband_ε2": {"0.5 eV": 53, "0.75 eV": 47, "1 eV": 34, "1.25 eV": 29, "1.5 eV": 28, "2 eV": 21, "3 eV": 14, "5 eV": 5.8}, "plasmonic_quality_−ε1/ε2_at_633_nm": 0.04, "colour_CIELAB": {"L*": 79, "a*": -1, "b*": 0, "C*": 1}, "sunlight_absorbed_by_an_opaque_piece_percent": 41, "daylight_through_a_10_nm_film_percent": 21, "width_of_hyperbolic_range_eV": 0.0, "absorption_of_a_small_sphere_in_water_um2_per_um3": {"400 to 700 nm": 14, "700 to 1350 nm": 4.7}, "mean_interband_ε2_from_800_to_2500_nm": 37}, "ground_state": {"method": "r²SCAN", "program": "dft", "energy_above_hull_meV_per_atom": 28, "magnetic_order": "ferrimagnetic", "kind_of_order_is_decided_in_this_method": false}, "notes_on_the_results": {"notes": ["The mean ε₁ first rises through zero at 1.25 eV, but with an ε₂ of 30 that is too damped to count as a plasmon. The mean ε has no plasmon up to 24 eV.", "Up to 8 eV, the mean ε₂ of the transitions between bands has a local peak of 54 at 0.6 eV. It is already over 1 at 0.3 eV, the lowest energy that is looked at, so no onset is given.", "At 633 nm, by axis, ε is 0.21 + 23i across c and −2.8 + 20i along c.", "The absorption of a small sphere of it in water has no strong, clear peak between 0.5 and 5 eV, but rises to 78 μm² per μm³ by 5 eV. The sphere's plasmon needs ε₁ near −3.5 and a small ε₂.", "From 1.00 eV to 1.71 eV, ε₁ is negative for one polarisation and positive for another, and that is the widest of several such stretches. But to count as hyperbolic it has to be larger in size than ε₂ in both, and no such range is 0.05 eV wide. Within that stretch it comes nearest at 1.40 eV, where ε is 9.7 + 27i across c and −9.7 + 27i along c.", "The remaining notes are on the crystal's structure and ground state.", "The magnetic order is undecided, since most of the net moment is that of Mn spins, alone or in chains or layers, on which the other spins' couplings largely cancel, and no order was obtained that differs only in that these alternate.", "In its magnetic order, a distortion shifts atoms by up to 0.02 Å, which is averaged out in the structure that is given."]}, "run_times": {"this_property": ["r²SCAN single point with independent-particle optics (8 atoms, 784 k-points, 392-point k-mesh for the optics, 136 bands, k·p interpolation between the k-points, spin-polarised): 2.2 min on 4 vCPUs (AMD EPYC)."]}}